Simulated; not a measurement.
{"material": "amorphous SiO₂/largely crystalline HfO₂ with an oxide layer of 50% Ba and 50% Sr", "family": "dipole layers between amorphous silica and largely crystalline hafnia", "design": {"dopant": "Ba", "codopant": "Sr", "share": 50}, "added_cations_1e14_per_cm2": {"Ba": 3.63, "Sr": 3.63}, "method": "Learned potentials made this structure. NEP89 quenched the two films, and PET-MAD relaxed them, and then, with every mass set to 25 u, melted the middle of the stack at 5000 K, held it at 3200 K for 4.5 ps, cooled it to 1400 K in 9 ps and then to 100 K, and relaxed it. r²SCAN at 500 eV (PAW, Γ point, dipole correction) then relaxed it for up to 12 steps, towards 0.12 eV/Å. Atoms tagged 0 stayed where the potentials put them, and those tagged 2 moved as one body. The undoped stacks' and crystalline oxides' values were calculated beforehand in the DFT code, with the same PAW files. A threshold shift is the vacuum step of a blank, which is the same stack with a layer of HfO₂, less this stack's.", "check_against_measurements": "This method missed its check: for six elements, differences between mean shifts were 0.32 V off, where 0.25 was allowed and predicting no change gives 0.44. That supports a large change's direction, and not its size. The other quantities are unchecked. No measured shift was compared for Ba. Measured with Sr alone, in other stacks: the most negative of five caps of unknown dose (Kirsch et al., Applied Physics Letters, 2008), whose shifts were 0.25 to 0.6 V in size (Sivasubramani et al., VLSI Symposium 2007).", "limits": "There is no silicon channel, gate metal or fixed charge, and the layer was put at the interface by hand. The potentials have no explicit long-range electrostatics. PET-MAD's energies favour large dipoles more than r²SCAN's do, so it probably exaggerates differences between layers. The slab's free faces can set its gap. The melt's height is fixed by an assumed volume for each oxide, which the added thickness mostly repeats.", "note": "This is one small glass. Its step scatters from glass to glass by 0.6 to 1.2 V, depending on the layer, so only the mean of many is a prediction. A state's shares are as the DFT code divides it among the atoms, and another division would give other shares.", "zero_of_the_shifts": "The blank only adds HfO₂ to HfO₂, which should shift nothing, yet its vacuum step lies 0.26 ± 0.05 V from that of the stack with no layer, for an unknown cause. So the zero of these shifts is unsure by about that much, and those from the blank were mostly more negative than the measured ones.", "threshold_shift_of_all_cells_V": {"mean": -1.174, "standard_error": 0.09, "cells": 127, "mean_from_the_stack_with_no_layer": -0.912}, "r2SCAN": {"vacuum_step_hafnia_less_silica_eV": -1.704, "slab_gap_eV": 3.753, "highest_filled_state_shares": {"O": 0.95, "Si": 0.02, "Hf": 0.01, "Ba": 0.02, "Sr": 0.01}, "lowest_empty_state_shares": {"O": 0.47, "Si": 0.0, "Hf": 0.48, "Ba": 0.03, "Sr": 0.03}, "threshold_shift_V": -0.295, "largest_force_left_eV_per_angstrom": 0.088, "dopants": {"Ba": {"effective_coordination_number": 4.55, "oxygen_bond_angstrom": 2.672, "share_of_its_oxygens_on_Si": 0.58, "share_of_its_oxygens_on_Hf": 0.42}, "Sr": {"effective_coordination_number": 5.3, "oxygen_bond_angstrom": 2.565, "share_of_its_oxygens_on_Si": 0.29, "share_of_its_oxygens_on_Hf": 0.76}}, "Si_O_Si_bridges": 44, "oxygens_on_one_Si": 8, "O_O_bonds": 0}, "HSE06_on_that_structure": {"vacuum_step_hafnia_less_silica_eV": -1.881, "slab_gap_eV": 4.765}, "structure_from_the_learned_potentials": {"cell_angstrom": [10.5, 10.5, 29.0], "elements": "O O O O Si O O Si O O O Si O O Si O O Si O O O O O O O O O O Si O Si O Si O O Si O Si O O O O Si O Si O O Si O O Si Si Si O O Si O O O O O Si Si O Si Si O Si Si Si O O O O O O O O O O O Hf Hf O Hf Hf O O O O O O O O O O O O O Hf O Hf O Hf O O O Hf O O O O Hf O O O O O Hf O Hf O Hf Hf Hf Hf Hf Hf Hf Hf O O O Hf Hf O O Hf O O O Hf O Hf Ba Ba O Sr O O Sr O Ba O Ba Sr O O O Sr", "tags": "1011110101001111001100110100100110001000100101010101011100000001010010011121111122212121112221212222221212111222111122121121111121221222222211121111111111111111", "positions_angstrom": [[1.071, 1.781, 9.757], [8.316, 8.392, 5.219], [4.886, 6.139, 11.664], [4.007, 3.315, 14.698], [2.718, 2.427, 14.221], [8.852, 4.318, 12.296], [6.318, 6.711, 5.041], [4.231, 2.045, 11.629], [1.421, 1.264, 5.294], [6.459, 0.377, 10.016], [6.534, 1.057, 5.72], [5.37, 5.598, 5.732], [1.648, 9.681, 9.301], [4.423, 5.13, 9.327], [6.889, 8.573, 12.631], [1.445, 3.402, 13.956], [9.181, 1.003, 5.361], [1.27, 0.757, 8.592], [7.456, 10.083, 12.336], [8.014, 2.018, 11.366], [0.269, 9.429, 5.495], [5.67, 9.144, 5.527], [7.618, 7.403, 11.726], [3.055, 7.397, 8.749], [2.613, 5.385, 7.336], [6.62, 4.268, 10.733], [7.86, 4.992, 7.897], [8.038, 2.604, 7.077], [5.087, 4.818, 10.767], [3.978, 0.631, 5.495], [2.709, 4.539, 5.951], [9.146, 3.702, 9.777], [2.842, 8.67, 9.732], [3.137, 3.019, 6.248], [5.168, 0.045, 7.793], [8.206, 8.943, 8.12], [2.845, 8.011, 11.269], [0.126, 0.5, 5.878], [1.202, 4.577, 5.359], [2.591, 0.856, 7.665], [4.159, 3.661, 11.44], [9.595, 8.329, 7.541], [6.825, 8.054, 5.802], [4.285, 9.378, 9.809], [2.78, 1.459, 6.164], [4.135, 1.434, 10.114], [8.992, 4.563, 5.557], [8.921, 7.582, 10.692], [10.44, 6.802, 5.567], [5.643, 1.529, 12.278], [10.389, 5.257, 6.04], [4.106, 7.466, 12.238], [3.793, 6.082, 8.176], [3.42, 7.176, 13.642], [9.196, 6.252, 9.769], [6.924, 0.848, 11.488], [3.939, 5.173, 5.064], [8.042, 10.459, 7.554], [7.034, 8.044, 7.431], [0.086, 0.824, 7.49], [4.993, 6.322, 7.133], [9.786, 8.22, 5.926], [7.77, 4.099, 6.547], [8.343, 8.776, 9.705], [9.235, 4.966, 8.766], [4.982, 0.233, 9.373], [6.305, 4.276, 5.889], [5.329, 0.082, 6.17], [8.106, 3.629, 11.088], [7.97, 1.132, 6.442], [10.423, 5.112, 7.674], [5.297, 8.578, 12.322], [4.479, 6.978, 20.253], [9.831, 3.558, 20.227], [5.728, 7.018, 23.905], [10.417, 8.709, 18.48], [1.615, 6.94, 20.046], [4.307, 5.402, 18.113], [4.6, 0.163, 20.316], [9.583, 6.945, 20.398], [8.49, 1.766, 22.143], [1.77, 8.763, 23.532], [4.357, 0.014, 22.432], [4.54, 3.406, 20.303], [9.604, 3.516, 22.432], [7.579, 5.295, 17.298], [5.769, 5.261, 21.949], [1.317, 5.567, 17.96], [6.92, 6.605, 19.177], [5.25, 8.486, 17.687], [8.17, 7.012, 23.958], [2.918, 0.014, 23.956], [3.242, 5.265, 22.144], [9.395, 5.91, 18.074], [0.477, 7.016, 23.904], [6.459, 6.409, 16.056], [5.728, 3.514, 23.907], [0.52, 8.762, 21.946], [2.918, 3.514, 23.959], [1.77, 5.264, 23.531], [8.169, 0.013, 23.956], [7.022, 8.763, 23.533], [5.184, 9.845, 15.331], [1.771, 1.762, 23.532], [7.253, 8.162, 14.142], [0.519, 5.265, 21.945], [9.912, 10.461, 20.365], [1.19, 9.061, 20.004], [1.789, 2.943, 19.108], [3.241, 1.765, 22.143], [8.492, 8.763, 22.142], [8.49, 5.265, 22.142], [6.532, 8.667, 16.031], [8.425, 8.155, 17.151], [0.255, 9.147, 15.858], [7.158, 9.508, 19.473], [8.169, 3.516, 23.959], [5.768, 1.756, 21.95], [0.306, 7.17, 16.774], [0.518, 1.755, 21.948], [5.494, 5.144, 19.686], [4.467, 1.461, 17.913], [7.021, 1.762, 23.534], [5.191, 8.846, 19.617], [2.958, 6.816, 18.519], [0.223, 5.401, 19.69], [0.264, 1.757, 19.71], [8.355, 7.944, 19.164], [4.356, 3.515, 22.436], [3.455, 1.837, 19.478], [2.918, 7.014, 23.957], [5.769, 8.762, 21.949], [8.221, 4.096, 15.94], [9.607, 0.015, 22.43], [7.021, 5.264, 23.534], [3.241, 8.764, 22.142], [0.478, 3.516, 23.901], [4.356, 7.016, 22.433], [5.728, 0.015, 23.905], [0.477, 0.014, 23.904], [7.735, 10.427, 16.208], [9.473, 10.038, 17.008], [6.771, 3.988, 18.612], [9.607, 7.015, 22.43], [5.918, 1.773, 15.528], [0.287, 3.463, 16.185], [10.162, 7.892, 11.609], [4.053, 5.678, 15.423], [2.339, 1.249, 15.246], [2.351, 7.458, 16.685], [6.772, 1.562, 19.723], [3.018, 8.824, 19.027], [1.121, 8.551, 13.381], [9.997, 1.298, 17.871], [0.963, 3.523, 11.426], [8.315, 5.867, 13.995], [3.032, 1.73, 12.666], [1.894, 0.464, 19.765], [10.406, 6.286, 15.16], [3.203, 9.955, 16.638]]}, "structure_after_r2SCAN": {"cell_angstrom": [10.5, 10.5, 29.0], "elements": "O O O O Si O O Si O O O Si O O Si O O Si O O O O O O O O O O Si O Si O Si O O Si O Si O O O O Si O Si O O Si O O Si Si Si O O Si O O O O O Si Si O Si Si O Si Si Si O O O O O O O O O O O Hf Hf O Hf Hf O O O O O O O O O O O O O Hf O Hf O Hf O O O Hf O O O O Hf O O O O O Hf O Hf O Hf Hf Hf Hf Hf Hf Hf Hf O O O Hf Hf O O Hf O O O Hf O Hf Ba Ba O Sr O O Sr O Ba O Ba Sr O O O Sr", "tags": "1011110101001111001100110100100110001000100101010101011100000001010010011121111122212121112221212222221212111222111122121121111121221222222211121111111111111111", "positions_angstrom": [[1.087, 1.789, 9.753], [8.316, 8.392, 5.219], [4.83, 6.082, 11.734], [3.709, 2.995, 14.629], [2.485, 2.102, 14.034], [8.849, 4.234, 12.245], [6.318, 6.711, 5.041], [4.178, 2.015, 11.546], [1.421, 1.264, 5.294], [6.433, 0.3, 10.013], [6.534, 1.057, 5.72], [5.37, 5.598, 5.732], [1.598, 9.676, 9.286], [4.382, 5.145, 9.358], [6.809, 8.519, 12.555], [1.198, 3.06, 13.803], [9.181, 1.003, 5.361], [1.27, 0.757, 8.592], [7.392, 10.043, 12.343], [7.953, 1.97, 11.326], [0.269, 9.429, 5.495], [5.67, 9.144, 5.527], [7.559, 7.373, 11.64], [3.086, 7.439, 8.682], [2.613, 5.385, 7.336], [6.586, 4.247, 10.733], [7.86, 4.992, 7.897], [8.038, 2.604, 7.077], [5.051, 4.796, 10.786], [3.978, 0.631, 5.495], [2.709, 4.539, 5.951], [9.108, 3.669, 9.732], [2.807, 8.674, 9.692], [3.137, 3.019, 6.248], [5.168, 0.045, 7.793], [8.206, 8.943, 8.12], [2.796, 7.95, 11.194], [0.126, 0.5, 5.878], [1.202, 4.577, 5.359], [2.591, 0.856, 7.665], [4.129, 3.64, 11.474], [9.595, 8.329, 7.541], [6.825, 8.054, 5.802], [4.197, 9.454, 9.841], [2.78, 1.459, 6.164], [4.185, 1.533, 9.993], [8.992, 4.563, 5.557], [8.915, 7.582, 10.685], [10.44, 6.802, 5.567], [5.564, 1.473, 12.242], [10.389, 5.257, 6.04], [4.025, 7.442, 12.214], [3.793, 6.082, 8.176], [3.293, 7.192, 13.598], [9.229, 6.236, 9.785], [6.866, 0.802, 11.476], [3.939, 5.173, 5.064], [8.042, 10.459, 7.554], [7.034, 8.044, 7.431], [0.086, 0.824, 7.49], [4.993, 6.322, 7.133], [9.786, 8.22, 5.926], [7.77, 4.099, 6.547], [8.353, 8.776, 9.698], [9.235, 4.966, 8.766], [4.963, 0.249, 9.35], [6.305, 4.276, 5.889], [5.329, 0.082, 6.17], [8.075, 3.576, 11.041], [7.97, 1.132, 6.442], [10.423, 5.112, 7.674], [5.22, 8.552, 12.228], [4.162, 6.631, 20.035], [9.508, 3.22, 20.003], [5.411, 6.68, 23.68], [10.162, 8.373, 18.243], [1.306, 6.606, 19.848], [4.028, 5.085, 17.884], [4.292, -0.168, 20.091], [9.273, 6.62, 20.176], [8.174, 1.428, 21.918], [1.454, 8.425, 23.306], [4.04, -0.323, 22.207], [4.24, 3.078, 20.082], [9.288, 3.178, 22.207], [7.264, 5.022, 17.083], [5.452, 4.923, 21.724], [1.026, 5.239, 17.761], [6.615, 6.309, 18.969], [4.932, 8.198, 17.482], [7.853, 6.674, 23.732], [2.601, -0.324, 23.731], [2.925, 4.927, 21.919], [9.094, 5.578, 17.856], [0.16, 6.678, 23.678], [6.173, 6.169, 15.836], [5.411, 3.176, 23.682], [0.203, 8.424, 21.721], [2.602, 3.176, 23.734], [1.453, 4.926, 23.306], [7.852, -0.324, 23.731], [6.706, 8.425, 23.308], [4.958, 9.651, 15.158], [1.454, 1.424, 23.307], [7.118, 8.041, 14.053], [0.202, 4.927, 21.72], [9.572, 10.122, 20.119], [0.898, 8.718, 19.793], [1.479, 2.63, 18.924], [2.924, 1.428, 21.918], [8.176, 8.426, 21.917], [8.173, 4.927, 21.916], [6.26, 8.454, 15.888], [8.137, 7.856, 16.965], [-0.048, 8.805, 15.598], [6.83, 9.184, 19.28], [7.852, 3.178, 23.734], [5.452, 1.418, 21.724], [0.047, 6.843, 16.545], [0.201, 1.417, 21.722], [5.197, 4.814, 19.461], [4.114, 1.155, 17.696], [6.704, 1.424, 23.308], [4.874, 8.509, 19.414], [2.652, 6.472, 18.314], [-0.093, 5.07, 19.471], [-0.034, 1.427, 19.49], [8.055, 7.647, 18.962], [4.039, 3.177, 22.211], [3.137, 1.514, 19.28], [2.602, 6.676, 23.732], [5.452, 8.424, 21.724], [7.834, 3.792, 15.726], [9.29, -0.323, 22.205], [6.704, 4.926, 23.309], [2.924, 8.426, 21.917], [0.161, 3.178, 23.676], [4.04, 6.678, 22.208], [5.412, -0.323, 23.68], [0.16, -0.324, 23.678], [7.45, 10.189, 16.175], [9.235, 9.714, 16.815], [6.468, 3.68, 18.38], [9.29, 6.677, 22.205], [5.712, 1.588, 15.437], [-0.086, 3.224, 15.964], [10.117, 7.943, 11.629], [3.777, 5.44, 15.217], [2.081, 0.761, 14.833], [2.095, 7.123, 16.472], [6.483, 1.223, 19.5], [2.71, 8.484, 18.82], [1.155, 9.02, 13.179], [9.785, 0.981, 17.626], [0.916, 3.609, 11.365], [8.044, 5.73, 13.851], [2.918, 1.585, 12.448], [1.588, 0.132, 19.592], [10.11, 5.795, 15.064], [2.98, 9.627, 16.446]]}, "run_times": ["melt and quench of 2 cells with the learned potential PET-MAD, 64 runs (160 atoms): 2,020 to 5,320 s each on 4 vCPUs (AMD EPYC, Intel Xeon).", "r²SCAN relaxation, 127 runs (160 atoms): 115 to 1,219 s each on 16 vCPUs (AMD EPYC, Intel Xeon).", "HSE06 single point, 4 runs (160 atoms): 393 to 486 s each on 16 vCPUs (AMD EPYC)."]}